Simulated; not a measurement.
{"material": "amorphous Si₅₄H₄₆ at 1.643 g/cm³", "family": "covalent amorphous films", "design": {"base": "Si", "second": "H", "second_percent": 46, "third": null, "third_percent": 0, "fourth": null, "fourth_percent": 0, "packing": 80}, "nominal_atomic_percent": {"H": 46.0, "Si": 54.0}, "method": "One cell of this glass, which learned potentials quenched from the melt and DFT then relaxed. One cell's values scatter about the glass's. Springs hindered gas molecules from forming while it was hot, and where there is Si they also hinder any O from bonding to C or H. The density is an input. So fast a quench leaves far more dangling bonds than a real film has, and the composition may really crystallise or unmix. VASP then calculated the cells in r²SCAN+rVV10 at one k-point, without spin. A cell counts as relaxed if no force is over 0.15 eV/Å. A learned potential proposes how the ions follow a strain or a field, and directions in which it slides are pinned. That can leave one cell's modulus a fifth too high. The moduli are Voigt's averages, an upper bound. Neighbours are counted within 0.4 Å of the sum of their covalent radii but not across four-membered rings, and their means are over the atoms other than hydrogen. The mean bond length averages each kind of bond's median, and leaves out bonds to hydrogen. The formation energy is from the elements' crystals and molecules, whose runs had their own cutoff and k-meshes, with no correction. The electrons' responses are plain r²SCAN's. The spectrum is of independent electrons on a finer mesh, with the empty bands raised by HSE06's shift. The index is at 633 nm, from ε∞ in a finite field, with that spectrum's dispersion. A defect's absorption can pull a cell's index below √ε∞.", "check_against_measurements": {"summary": "Against measurements on deposited films, at their measured densities, this method's mean error, and its root-mean-square error in a change, were: Young's modulus 15% high and 31% (9 cases, and 4 with no value); index 31% high and 76% (10 cases, and 7 with no value); dielectric constant κ 4% low and 23% (13 cases, and 1 with no value). Over amorphous materials of all sorts, they were 1% high and 2% for 50 bond lengths, and 1% high and 13% for 53 coordination numbers. The index did no better than predicting no change. No formation energy or thermal conductivity was compared.", "properties": {"Young's modulus": {"bar": "missed, with an error in a change of 31%, against a bar of 22% and 143% for predicting no change", "least_change_taken_as_resolved": "37%"}, "dielectric constant κ": {"bar": "missed, with an error in a change of 23%, against a bar of 15% and 40% for predicting no change", "least_change_taken_as_resolved": "27%"}, "mean bond length": {"bar": "missed, with an error in a change of 2.7% among films, against a bar of 2% and 22% for predicting no change", "least_change_taken_as_resolved": "4%"}, "mean coordination number": {"bar": "missed, with an error in a change of 13% (15% among films), against a bar of 10% and 69% for predicting no change", "least_change_taken_as_resolved": "17%"}}, "failed": {"refractive index": "an error in a change of 76%, against a bar of 3.5% and 18% for predicting no change"}}, "atoms_in_the_cell": {"H": 68, "Si": 79}, "density_g_per_cm3": 1.643, "youngs_modulus_gpa": 41.392, "mean_coordination": 4.0, "mean_bond_length_angstrom": 2.348, "formation_energy_ev_per_atom": 0.126, "pressure_gpa": -0.296, "bulk_modulus_gpa": 25.622, "shear_modulus_gpa": 16.816, "electronic_dielectric_constant": 6.3, "hse06_gap_between_levels_at_gamma_ev": 2.112, "failures": [], "structure_from_the_learned_potential": {"cubic_cell_side_angstrom": 13.222, "positions_angstrom": {"H": [[1.104, 9.342, 9.34], [12.92, 11.281, 3.917], [2.002, 13.023, 5.573], [5.042, 11.02, 2.85], [6.806, 9.723, 9.636], [6.029, 0.382, 9.003], [8.995, 9.995, 4.351], [3.025, 8.367, 10.149], [8.336, 7.732, 8.734], [0.838, 8.709, 5.048], [9.827, 1.615, 9.541], [8.47, 3.045, 4.907], [6.499, 0.71, 11.376], [11.944, 9.356, 9.862], [2.499, 0.658, 10.659], [2.921, 3.579, 10.957], [2.8, 10.425, 6.548], [5.971, 11.819, 11.653], [7.613, 10.225, 12.089], [2.698, 7.835, 3.485], [10.174, 1.328, 6.899], [4.395, 6.449, 2.265], [0.841, 5.001, 8.946], [5.084, 7.145, 10.628], [0.518, 11.213, 6.136], [4.158, 5.126, 8.774], [4.398, 12.377, 7.76], [2.586, 6.309, 0.891], [4.859, 2.673, 6.857], [6.992, 0.659, 5.674], [6.108, 9.618, 5.426], [12.287, 6.228, 7.722], [3.583, 10.007, 8.727], [10.618, 7.78, 9.28], [11.123, 0.693, 4.79], [10.997, 3.473, 5.415], [9.309, 10.676, 1.981], [11.318, 9.747, 3.894], [4.42, 1.419, 11.75], [7.144, 6.395, 7.879], [1.508, 4.89, 6.629], [2.465, 3.098, 8.99], [12.287, 6.3, 9.865], [8.393, 8.041, 10.876], [4.181, 0.258, 4.751], [9.289, 3.747, 8.091], [6.648, 7.602, 1.387], [4.701, 10.291, 0.263], [2.746, 1.304, 7.467], [6.332, 5.133, 10.012], [7.226, 3.934, 6.893], [6.202, 7.529, 3.896], [6.685, 11.641, 1.669], [12.118, 1.075, 8.115], [2.2, 11.921, 8.783], [9.322, 5.014, 5.328], [10.246, 5.345, 10.273], [11.808, 4.164, 8.795], [5.514, 2.428, 2.034], [12.931, 9.405, 7.44], [7.88, 1.809, 7.784], [7.688, 11.743, 4.885], [3.491, 10.89, 4.637], [3.644, 8.318, 1.374], [9.095, 7.692, 2.021], [5.084, 0.186, 1.743], [1.537, 6.468, 4.605], [5.569, 2.866, 10.163]], "Si": [[7.309, 0.192, 12.501], [1.006, 7.662, 11.923], [1.663, 8.0, 9.655], [4.974, 3.503, 1.157], [2.503, 2.851, 4.717], [5.827, 9.195, 6.828], [8.061, 0.958, 2.796], [10.168, 0.278, 5.856], [2.75, 6.305, 12.634], [1.732, 2.232, 8.037], [9.282, 10.716, 8.394], [6.501, 13.096, 1.431], [2.737, 0.549, 4.517], [9.615, 8.363, 8.364], [8.054, 13.183, 4.899], [4.146, 5.048, 2.682], [2.723, 2.803, 0.75], [10.007, 10.909, 0.68], [9.04, 6.382, 4.825], [7.668, 3.134, 3.645], [8.166, 3.653, 11.898], [0.962, 7.355, 5.653], [12.622, 7.959, 0.45], [0.09, 11.594, 2.519], [8.48, 11.44, 12.19], [0.399, 11.325, 11.362], [10.103, 1.162, 1.499], [10.917, 3.32, 1.726], [2.14, 0.536, 0.439], [1.998, 3.929, 2.708], [6.778, 6.933, 0.063], [12.555, 1.572, 11.128], [0.946, 3.556, 6.262], [11.463, 4.649, 13.12], [6.727, 6.454, 4.787], [7.887, 3.266, 8.037], [12.134, 6.467, 6.266], [4.663, 11.645, 10.961], [2.2, 12.648, 2.516], [0.083, 0.97, 9.013], [10.235, 7.809, 6.171], [9.74, 6.477, 2.601], [8.77, 4.419, 2.058], [10.683, 8.953, 12.815], [11.9, 6.145, 1.675], [11.64, 12.583, 1.134], [9.956, 11.749, 10.408], [0.774, 9.603, 1.398], [3.563, 9.441, 7.354], [12.201, 4.333, 5.265], [0.752, 11.967, 9.123], [2.429, 7.364, 7.474], [6.939, 10.532, 8.382], [4.098, 9.754, 12.225], [3.462, 0.28, 11.738], [0.02, 0.003, 12.705], [12.901, 10.893, 7.322], [5.76, 4.404, 4.27], [10.703, 11.399, 6.664], [4.321, 3.745, 5.961], [2.154, 4.079, 12.13], [8.851, 7.479, 12.173], [9.115, 1.603, 12.583], [5.426, 12.256, 8.823], [10.322, 9.799, 4.993], [6.781, 3.717, 10.027], [10.352, 0.886, 10.733], [13.085, 3.816, 11.658], [11.607, 10.209, 11.034], [9.746, 5.346, 11.678], [4.798, 7.466, 12.054], [4.096, 5.68, 7.389], [12.782, 4.393, 2.966], [3.604, 10.862, 3.16], [12.76, 4.92, 9.645], [1.766, 9.813, 12.487], [6.079, 6.879, 6.966], [6.994, 4.591, 0.425], [2.734, 8.853, 2.412]]}}, "structure_relaxed_by_dft": {"cubic_cell_side_angstrom": 13.222, "positions_angstrom": {"H": [[1.121, 9.369, 9.332], [12.898, 11.298, 3.912], [2.011, 13.022, 5.553], [5.019, 11.052, 2.937], [6.822, 9.704, 9.644], [6.075, 0.375, 9.057], [9.0, 9.982, 4.34], [3.06, 8.323, 10.169], [8.326, 7.76, 8.712], [0.879, 8.709, 5.029], [9.802, 1.631, 9.562], [8.47, 3.029, 4.94], [6.471, 0.753, 11.413], [11.952, 9.335, 9.875], [2.419, 0.628, 10.645], [2.921, 3.571, 10.922], [2.792, 10.427, 6.581], [5.93, 11.863, 11.675], [7.603, 10.233, 12.05], [2.66, 7.797, 3.421], [10.215, 1.374, 6.863], [4.408, 6.432, 2.227], [0.851, 5.003, 8.927], [5.094, 7.114, 10.613], [0.521, 11.199, 6.155], [4.178, 5.099, 8.786], [4.414, 12.406, 7.774], [2.585, 6.293, 0.9], [4.851, 2.676, 6.852], [7.032, 0.666, 5.741], [6.123, 9.625, 5.432], [12.289, 6.235, 7.716], [3.625, 9.974, 8.761], [10.632, 7.801, 9.29], [11.166, 0.686, 4.752], [10.991, 3.472, 5.431], [9.281, 10.725, 1.982], [11.344, 9.742, 3.884], [4.392, 1.392, 11.696], [7.152, 6.371, 7.873], [1.508, 4.893, 6.63], [2.454, 3.088, 8.964], [12.264, 6.293, 9.849], [8.351, 8.015, 10.869], [4.203, 0.267, 4.699], [9.276, 3.843, 8.035], [6.627, 7.58, 1.407], [4.756, 10.266, 0.258], [2.723, 1.284, 7.424], [6.399, 5.14, 10.071], [7.161, 3.956, 6.888], [6.215, 7.543, 3.89], [6.687, 11.628, 1.695], [12.098, 1.04, 8.125], [2.201, 11.895, 8.807], [9.329, 5.028, 5.352], [10.214, 5.367, 10.264], [11.821, 4.134, 8.775], [5.473, 2.385, 2.103], [12.894, 9.376, 7.454], [7.936, 1.84, 7.743], [7.726, 11.746, 4.926], [3.346, 10.865, 4.639], [3.645, 8.338, 1.313], [9.077, 7.706, 2.027], [5.063, 0.183, 1.715], [1.585, 6.43, 4.629], [5.573, 2.877, 10.16]], "Si": [[7.303, 0.215, 12.515], [1.018, 7.661, 11.907], [1.683, 8.025, 9.654], [4.982, 3.452, 1.186], [2.489, 2.855, 4.708], [5.833, 9.196, 6.832], [8.043, 0.963, 2.813], [10.204, 0.306, 5.833], [2.753, 6.296, 12.641], [1.719, 2.214, 8.014], [9.288, 10.736, 8.392], [6.49, 13.083, 1.441], [2.747, 0.555, 4.496], [9.624, 8.38, 8.367], [8.072, 13.194, 4.924], [4.155, 5.039, 2.672], [2.73, 2.787, 0.727], [9.974, 10.921, 0.671], [9.049, 6.399, 4.849], [7.683, 3.15, 3.67], [8.184, 3.634, 11.913], [0.99, 7.353, 5.642], [12.615, 7.979, 0.432], [0.072, 11.612, 2.512], [8.458, 11.456, 12.17], [0.392, 11.31, 11.383], [10.101, 1.163, 1.534], [10.932, 3.322, 1.714], [2.135, 0.523, 0.425], [2.0, 3.934, 2.684], [6.761, 6.906, 0.082], [12.569, 1.587, 11.132], [0.937, 3.56, 6.263], [11.466, 4.676, 13.115], [6.733, 6.474, 4.792], [7.889, 3.299, 8.007], [12.152, 6.477, 6.256], [4.645, 11.637, 10.952], [2.192, 12.645, 2.501], [0.074, 0.951, 9.015], [10.257, 7.834, 6.174], [9.734, 6.499, 2.614], [8.792, 4.427, 2.087], [10.647, 8.95, 12.821], [11.899, 6.178, 1.684], [11.619, 12.581, 1.116], [9.974, 11.762, 10.413], [0.764, 9.621, 1.392], [3.568, 9.436, 7.371], [12.192, 4.337, 5.268], [0.748, 11.944, 9.137], [2.436, 7.361, 7.483], [6.944, 10.528, 8.393], [4.117, 9.743, 12.228], [3.418, 0.259, 11.7], [0.011, 0.002, 12.706], [12.891, 10.869, 7.336], [5.77, 4.422, 4.278], [10.709, 11.417, 6.652], [4.316, 3.747, 5.952], [2.169, 4.073, 12.106], [8.824, 7.473, 12.177], [9.133, 1.598, 12.61], [5.442, 12.262, 8.84], [10.336, 9.811, 4.977], [6.808, 3.703, 10.034], [10.361, 0.904, 10.745], [13.093, 3.835, 11.658], [11.599, 10.19, 11.043], [9.739, 5.349, 11.678], [4.798, 7.443, 12.04], [4.097, 5.667, 7.404], [12.785, 4.411, 2.963], [3.567, 10.853, 3.166], [12.764, 4.916, 9.626], [1.787, 9.812, 12.49], [6.076, 6.875, 6.981], [7.0, 4.553, 0.443], [2.734, 8.842, 2.374]]}}, "run_times": ["melt and quenches on learned NEPs in LAMMPS, and an anneal on PET-MAD-S 1.6, 6 runs (147 to 148 atoms): 6,766 to 7,175 s each on 4 vCPUs (AMD EPYC).", "r²SCAN+rVV10 relaxation in VASP, 6 runs (147 to 148 atoms): 371 to 2,875 s each on 16 vCPUs (AMD EPYC, Intel Xeon).", "r²SCAN response to a field in VASP, with no result, 2 runs: 110 to 171 s each on 16 vCPUs (AMD EPYC).", "r²SCAN+rVV10 elastic constants in VASP, 6 runs (147 to 148 atoms): 719 to 2,923 s each on 16 vCPUs (AMD EPYC, Intel Xeon).", "HSE06 levels in VASP, 4 runs (147 to 148 atoms): 98 to 131 s each on 16 vCPUs (AMD EPYC).", "r²SCAN optical spectrum in VASP, 4 runs (147 to 148 atoms): 444 to 613 s each on 16 vCPUs (AMD EPYC).", "r²SCAN response to a field in VASP, 2 runs (147 to 148 atoms): 1,126 to 1,496 s each on 16 vCPUs (AMD EPYC).", "r²SCAN+rVV10 force constants in VASP, 2 runs (147 to 148 atoms): 491 to 1,116 s each on 16 vCPUs (AMD EPYC)."]}